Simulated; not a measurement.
{"formula": "C", "space_group": "P6_3/mmc", "property": "the elastic constants, and the bulk, shear and Young's moduli", "method": {"name": "small strains, starting from the crystal as relaxed in RPBE", "program": "our DFT code", "run_in": "RPBE", "as_run": ["Our DFT code strained the relaxed crystal, in RPBE."], "by_quantity": ["elastic constant C₁₁, elastic constant C₁₂, elastic constant C₁₃, elastic constant C₃₃, elastic constant C₄₄, elastic constant C₆₆: RPBE; from a calculation that gave no moduli"], "in_general": "The cell is strained slightly along each independent direction, its atoms are relaxed, and the elastic constants are read from the stresses, in the ground state's own method and magnetic order. The moduli are Hill's means for a dense polycrystal at 0 K. They say how a perfect crystal gives at first, and nothing of when it yields or breaks. Our DFT code, VASP or ABINIT gives the forces and stresses, and our own scripts fit the constants to them. Outside our DFT code they also relax the atoms, and they correct VASP's stress for its cutoff."}, "notes": ["Our DFT code strained the relaxed crystal, in RPBE."], "caution": "Some of these results are doubtful; see the notes after them.", "values": {"bulk_modulus_in_GPa": null, "shear_modulus_in_GPa": null, "Young's_modulus_in_GPa": null}, "structure": {"cell": {"a": 2.477, "c": 9.804}, "sites": [["C", "2b", 0, 0, 0.25], ["C", "2c", "1/3", "2/3", 0.25]], "relaxed_in": "RPBE", "starting_structure": "a measured one from the Crystallography Open Database"}, "notes_on_the_results": {"notes": ["Elastic constants in GPa (atoms relaxed under strains of about 2%, x along a and y in the plane of a and b): C₁₁ = 701, C₁₂ = 126, C₁₃ = −0.2, C₃₃ = 1.7, C₄₄ = 0.0.", "No moduli are given, since the strain ε₄ costs too little to tell whether the crystal is mechanically stable.", "The constants are rough, as a strained cell's electrons converged only loosely."], "on_the_method": {"caveats": ["The constants are rough, as a strained cell's electrons converged only loosely.", "Its layers, chains or molecules are all but unbound in this functional, so its volume probably depends on where the relaxation stopped."]}}, "run_times": {"this_calculation": ["Our DFT code, RPBE relaxation in a fixed cell for the elastic constants, with its SCF unconverged, 4 runs (4 atoms, 7,200 k-points): 6 to 17 s each on 16 vCPUs, summing to 39 s.", "Our DFT code, RPBE relaxation in a fixed cell for the elastic constants, 4 runs (4 atoms, 7,200 k-points): from 2 s (1 step) to 13 s (3 steps) on 16 vCPUs, summing to 26 s.", "Together these used 17 vCPU-minutes."]}}